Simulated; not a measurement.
{"formula": "LuOCl", "space_group": "R-3m", "property": "relaxed structure and formation energy", "method": {"name": "r²SCAN+rVV10", "program": "dft", "known_error": "On layered crystals in our tests, it missed measured formation enthalpies by 0.08 eV per atom and volumes by 1.9% on average. Its competing phases and elements may have used any of our builds. Put on one zero, their energies agreed within 0.13 meV per atom in nine of ten, but about one magnetic run in fifty ended in another state."}, "notes": ["A learned potential took the relaxation's first steps, and DFT finished it. No distortion of lower symmetry was looked for, except any that an order of spins or orbitals brings, so the crystal may be unstable against one.", "The hull is built from a list of measured and predicted phases of these elements, in the same method. Most of those were relaxed by a learned potential and then loosely by DFT, which in a few left the potential's cell as it was.", "The formation energy is relative to hcp Lu (ferromagnetic in r²SCAN+rVV10, unlike the real metal; the moments lower that metal by about 25 meV per Lu atom), O₂ molecules and Cl₂ molecules.", "The gap in r²SCAN+rVV10 is typically 20 to 30% too narrow, by our tests."], "values": {"formation_energy_eV_per_atom": -3.455, "energy_above_hull_meV_per_atom": 0, "cohesive_energy_eV_per_atom": 6.37, "band_gap_eV": 4.92, "gap_is_direct": false, "least_direct_gap_eV": 5.31, "density_g_per_cm3": 6.93, "volume_Å3_per_atom": 18.07, "magnetic_order": "none", "dimensions_of_bonding": 2, "is_polar": false, "nearest_neighbours_Å": {"Lu–O": 2.2, "Lu–Cl": 2.73}, "neighbours": {"Lu": "4 O (3 at 2.20 and 1 at 2.23 Å) and 3 Cl at 2.73 Å", "O": "4 Lu (3 at 2.20 and 1 at 2.23 Å)", "Cl": "3 Lu at 2.73 Å"}, "shortest_distances_of_other_pairs_Å": {"Lu–Lu": 3.52}, "lowest_mixture_of_other_formulas": [{"formula": "Lu3O4Cl", "space_group": "Cmcm", "share_of_atoms": 0.667, "formation_energy_eV_per_atom": -3.712, "structure_is_from": "OQMD"}, {"formula": "LuCl3", "space_group": "R-3", "share_of_atoms": 0.333, "formation_energy_eV_per_atom": -2.621, "structure_is_by_analogy": true}], "energy_above_that_mixture_meV_per_atom": -106}, "measured": ["Measured: formation enthalpy -981 kJ/mol (powder, 298 K, oxide melt drop solution calorimetry).", "Measured: formation enthalpy -976.9 kJ/mol, or -3.375 eV/atom (powder, average of published experimental values).", "Measured: formation enthalpy -976.9 kJ/mol (powder, average of published experimental values)."], "structure": {"cell": {"a": 3.685, "c": 27.664}, "sites": [["Lu", "6c", 0, 0, 0.1161], ["O", "6c", 0, 0, 0.1968], ["Cl", "6c", 0, 0, 0.3875]], "relaxed_in": "r²SCAN+rVV10", "before_relaxation": {"source": "a calculated one, made by putting other elements into a structure from the Materials Project or the Crystallography Open Database and relaxing it with the learned potential PET-OMat", "space_group": "R-3m", "cell": {"a": 3.707, "c": 28.948}, "sites": [["Lu", "6c", 0, 0, 0.1187], ["O", "6c", 0, 0, 0.1954], ["Cl", "6c", 0, 0, 0.3926]]}}, "notes_on_the_results": {"notes": ["Through its 4 O and 3 Cl, Lu shares edges with 9 Lu.", "The strongest bonds, judged by their lengths, form layers, and the shortest contact between those is Cl–Cl at 3.67 Å.", "No moments survive from a start with parallel spins.", "The band gap is indirect, from Γ to a point near k = (0.34, 0.33, 0.5). The least direct gap lies at Γ. Here k is in the reciprocal axes of the conventional cell."]}, "run_times": {"relaxation_and_ground_state": ["r²SCAN+rVV10 single point (6 atoms, 100 k-points, spin-polarised): 7 s on 4 vCPUs (Intel Xeon).", "r²SCAN+rVV10 relaxation (6 atoms, 100 k-points, 7 steps): 14 s on 4 vCPUs (Intel Xeon).", "r²SCAN+rVV10 relaxation (6 atoms, 432 k-points, 2 steps): 5 s on 16 vCPUs (Intel Xeon).", "r²SCAN+rVV10 single point with band energies, 2 runs (6 atoms, 100 k-points): 9 s (bands at 32 k-points) and 12 s (bands at 81 k-points) on 4 vCPUs (Intel Xeon).", "Together these used 4.1 vCPU-minutes."]}}